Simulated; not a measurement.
{"material": "amorphous Sn₅₆Si₃₀In₁₄ oxide", "nominal_atomic_percent": {"In": 4.78, "O": 65.87, "Si": 10.24, "Sn": 19.11}, "how_its_cells_were_made": "The learned potential PET-MAD-S 1.6 cooled 6 melts of about 99 atoms (starting temperature 3400 to 4100 K) at 75 to 90 K/ps, with its pressure corrected to DFT's, to 45% of their starting temperature, and then to 300 K in a few ps. VASP, in r²SCAN+rVV10 without spin, then relaxed each glass's atoms and volume at 0 K. Springs kept the hot anions from pairing. So fast a quench leaves more disorder than a real glass has, and the composition may really crystallise or unmix.", "cell": "Number 2 of 6. One cell's values scatter about the glass's.", "atoms_in_the_cell": {"In": 6, "O": 67, "Si": 10, "Sn": 19}, "structure": {"method": "A learned potential's quench, last relaxed in r²SCAN+rVV10 by our DFT code.", "cubic_cell_side_angstrom": 11.095, "positions_angstrom": {"In": [[1.54, 5.8, 2.0], [2.94, 2.17, 9.77], [9.81, 6.16, 4.66], [5.68, 3.04, 3.93], [6.77, 7.83, 3.55], [2.99, 4.89, 5.37]], "O": [[7.59, 2.44, 2.9], [9.57, 9.76, 7.25], [8.79, 2.54, 7.65], [3.76, 4.08, 9.88], [1.58, 0.16, 6.19], [2.31, 4.87, 7.63], [5.05, 1.11, 4.27], [9.72, 8.78, 2.44], [6.15, 4.95, 3.12], [2.1, 1.01, 2.92], [1.99, 3.03, 5.06], [1.64, 1.87, 0.15], [4.69, 10.48, 6.56], [8.14, 0.26, 0.91], [7.1, 3.79, 0.79], [6.95, 3.08, 5.62], [4.89, 7.22, 3.12], [10.74, 10.65, 11.06], [5.66, 0.12, 1.16], [6.23, 6.08, 9.99], [9.67, 7.18, 0.27], [0.0, 6.89, 3.07], [4.81, 4.0, 5.57], [7.91, 7.48, 8.17], [10.67, 9.37, 4.66], [5.78, 2.59, 7.75], [0.81, 3.92, 2.5], [7.11, 9.85, 3.89], [8.11, 0.59, 5.4], [2.63, 7.28, 1.15], [9.57, 6.0, 6.77], [0.17, 6.54, 9.04], [3.44, 6.67, 9.28], [9.58, 4.27, 0.94], [9.11, 1.28, 9.91], [3.0, 10.62, 1.01], [4.87, 2.4, 1.95], [6.9, 0.24, 8.6], [10.99, 3.71, 6.89], [10.99, 1.14, 8.05], [10.82, 1.57, 1.93], [8.7, 5.13, 9.15], [1.26, 8.36, 6.78], [7.44, 8.24, 1.44], [9.23, 4.16, 4.22], [1.05, 9.45, 2.2], [1.9, 10.3, 8.74], [4.38, 0.76, 9.15], [3.31, 6.88, 5.76], [2.67, 2.05, 7.74], [10.69, 3.26, 9.7], [4.92, 4.94, 7.8], [4.18, 9.92, 3.43], [3.36, 5.08, 3.19], [7.06, 9.47, 6.44], [8.42, 9.73, 10.18], [8.46, 6.35, 2.58], [6.07, 2.28, 10.28], [4.86, 8.65, 0.87], [8.37, 7.65, 4.87], [4.73, 5.56, 0.95], [1.77, 8.25, 4.07], [5.95, 8.91, 9.69], [7.17, 5.08, 7.0], [0.86, 6.14, 5.52], [0.88, 5.0, 0.13], [10.64, 1.74, 5.07]], "Si": [[5.95, 3.98, 6.81], [3.58, 5.21, 8.59], [1.88, 7.55, 5.54], [9.88, 2.15, 8.76], [0.12, 8.6, 3.28], [9.22, 11.04, 10.79], [8.98, 7.62, 1.62], [4.76, 5.69, 2.59], [8.25, 5.96, 7.81], [5.89, 1.43, 8.85]], "Sn": [[1.08, 0.12, 1.22], [5.69, 4.35, 10.65], [6.6, 9.67, 0.36], [1.01, 2.12, 6.61], [6.13, 10.91, 5.3], [4.77, 7.31, 10.55], [0.36, 5.54, 7.42], [8.2, 4.34, 2.43], [8.79, 9.63, 5.28], [0.78, 2.32, 3.6], [3.17, 8.78, 2.23], [0.42, 10.05, 7.42], [7.51, 9.37, 8.36], [8.83, 2.52, 5.65], [0.14, 3.17, 0.64], [10.17, 5.57, 10.37], [3.21, 0.06, 7.53], [4.06, 0.58, 2.5], [6.77, 1.79, 1.16]]}}, "density": {"method": "The volume that VASP's r²SCAN+rVV10 gave after the learned potential's quench.", "known_error": "It was 4% from the measured density (root mean square) in 45 oxide glasses and dense films.", "g_per_cm3": 5.22}, "thermal_conductivity": {"method": "Calculated by the harmonic theory of Allen and Feldman, in r²SCAN+rVV10 without spin, by our plane-wave PAW DFT code. That relaxed the cell's atoms again at its volume, to 0.003 eV/Å, and found its force constants by perturbation theory, at 500 eV and Γ. They were interpolated to 4×4×4 wavevectors, with the long-ranged forces of the Born charges. A mode's diffusivity sums its couplings to the others by the heat flux, and we gave that sum's delta function a Gaussian's standard deviation of 1.2 meV, which is four spacings of the lower half of the modes. The modes have Bose–Einstein statistics, and the structure is frozen at every temperature. Anharmonicity, the long free paths of sound waves, any electrons' heat and a film's interfaces are left out.", "known_error": "It usually reads low, and it failed its check on films. For about 55 bulk oxide glasses at room temperature, it gave a median 0.8 of the measured value, and 0.65 to 1.1 for eight in ten. About a quarter of those were measured as diffusivities, which we multiplied by our own heat capacities. For 19 oxide and nitride films the median was 0.8 too, but that range was 0.5 to 1.6, and it predicted the changes between one laboratory's films no better than assuming none. In–Zn and In–Ga–Zn oxides read 0.45 to 0.75, and no oxide of Hf or Zr could be checked. Other temperatures are nearly unchecked, and the cold values can be much lower still, as Si₃N₄'s was at 100 K.", "at_300_k_w_per_m_k": 0.607, "along_x_y_and_z_at_300_k_w_per_m_k": [0.616, 0.622, 0.582], "by_temperature_w_per_m_k": {"100 K": 0.344, "150 K": 0.45, "200 K": 0.521, "250 K": 0.571, "300 K": 0.607, "400 K": 0.652, "500 K": 0.677, "600 K": 0.693}}, "dielectric_response": {"method": "Perturbation theory in r²SCAN+rVV10 by our DFT code, on a shifted 2×2×2 mesh, with the ions' part from the harmonic modes at Γ. One soft mode can dominate that part in a cell.", "known_error": "These weren't themselves checked against measurements. In 356 oxide cells both constants were a median 2% above those of a method in VASP, whose static constant erred by about 25% against measured oxides. That one was 1.6 to 1.8 times too high for five of nine films with much La or Zr, and only 0.4 to 0.6 of the four highest measured constants, those of Nb₂O₅, SrTa₂O₆, LaLuO₃ and a bismuth borate.", "electronic_dielectric_constant": 3.52, "static_dielectric_constant": 12.5, "mean_born_charges_e": {"In": 3.21, "O": -1.9, "Si": 3.44, "Sn": 3.89}}, "run_times": ["r²SCAN+rVV10 relaxation, perturbation theory with a field and Allen–Feldman sums in our DFT code (102 atoms): 679 s on 16 vCPUs (AMD EPYC)."]}